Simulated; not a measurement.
{"formula": "CdAlSbSe", "space_group": "R3m", "property": "second-order optical susceptibility", "method": {"name": "r²SCAN perturbation theory to third order, for the electrons at low frequency with the ions held, on the structure from r²SCAN+rVV10", "program": "The DFT code, with our own scripts for the figures over directions", "known_error": "In our tests on CdTe, ZnGeP₂, GaAs and ZnO, whose gaps in r²SCAN are under 1.5 eV, the largest entries were 1.2, 1.2, 1.35 and 3.2 times those measured with infrared light (ZnO's by Zu et al., arXiv:2304.14532), and a smaller entry was far rougher."}, "notes": ["The response has local fields but no excitons, and keeps r²SCAN's own gap, which is about 0.9 eV on its k-mesh, though a mesh can miss the band edges.", "d is half of χ⁽²⁾, in Voigt's notation with x along a and z along c. Symmetry, and Kleinman's at low frequency, gives the entries that aren't listed, and all change sign in the inverted crystal.", "A powder's d is Kurtz and Perry's root mean square over orientations, which ignores phase matching. The largest d is a size, without its sign.", "The values leave out spin–orbit coupling.", "The remaining notes are on the crystal's structure and ground state.", "Without spin–orbit coupling, a narrow gap in r²SCAN+rVV10 of a compound of Sb, Te, Hg or Tl can be too wide as well as too narrow.", "With spin–orbit coupling a gap in r²SCAN+rVV10 is usually too narrow, so it needn't be nearer the real one than the gap without."], "values": {"powder_d_pm_per_V": 51.1, "largest_d_with_pump_and_harmonic_polarised_alike_pm_per_V": 75.6, "light_polarised_for_that_d": "at θ = 67° from z and φ = −30° from x", "d_pm_per_V": {"d22": 45.7, "d31": 42.6, "d33": -39.7}, "refractive_indices_for_light_polarised": {"across c": 2.85, "along c": 2.864}, "miller_ratio_pm_per_V": 0.14}, "structure": {"cell": {"a": 4.331, "c": 21.154}, "sites": [["Cd", "3a", 0, 0, 0], ["Al", "3a", 0, 0, 0.4951], ["Sb", "3a", 0, 0, 0.8693], ["Se", "3a", 0, 0, 0.3805]], "relaxed_in": "r²SCAN+rVV10", "starting_structure": "a calculated one, made by putting other elements into a structure from the Materials Project or the Crystallography Open Database and relaxing it with the learned potential PET-OMat"}, "ground_state": {"method": "r²SCAN+rVV10", "program": "dft", "energy_above_hull_meV_per_atom": 0, "magnetic_order": "none"}, "notes_on_the_results": {"notes": ["Miller's ratio is the powder's d over the cube of the mean linear susceptibility. The run bounds its own numerical error at 1.37 pm/V in an entry of d."]}, "run_times": {"this_property": ["r²SCAN DFPT Raman tensors and χ⁽²⁾ with their ground state, 2 runs (4 atoms): 3.1 min (6×6×6 k-mesh, 8×8×8 k-mesh for the field's response in a reduced basis) and 7.4 min (7×7×7 k-mesh, 10×10×10 k-mesh for the field's response in a reduced basis) on 16 vCPUs (AMD EPYC)."]}}